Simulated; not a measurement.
{"material": "amorphous Ti₆₇La₃₃ oxide", "family": "optical oxide films and glasses", "design": {"base": "Ti", "second": "La", "second_percent": 33, "third": null, "third_percent": 0, "fourth": null, "fourth_percent": 0}, "nominal_atomic_percent": {"La": 11.64, "O": 64.73, "Ti": 23.63}, "method": "One cell of this glass, which learned potentials quenched from the melt and DFT then relaxed. One cell's values scatter about the glass's. Springs kept the hot anions from pairing. So fast a quench leaves more disorder than a real glass has, and the composition may really crystallise or unmix. VASP then calculated the cells in r²SCAN+rVV10 at one k-point, without spin. A cell counts as relaxed if no force is over 0.15 eV/Å. A learned potential proposes how the ions follow a strain or a field, and directions in which it slides are pinned. That can leave one cell's modulus a fifth too high. The moduli are Voigt's averages, an upper bound. Neighbours are counted within 1.32 times the cation's usual distance to its three nearest anions, and their means are over the cations. The mean bond length averages each kind of bond's median. The formation energy is from the elements' crystals and molecules, whose runs had their own cutoff and k-meshes, with no correction. The electrons' responses are plain r²SCAN's. The spectrum is of independent electrons on a finer mesh, with the empty bands raised by HSE06's shift. Tauc's line is fitted where α is 30,000 to 200,000 per cm, and no gap is given where it ends well below the cells' lowest transitions. The index is at 633 nm, from ε∞ in a finite field, with that spectrum's dispersion.", "check_against_measurements": {"summary": "Against measurements on dense films and bulk glasses of oxides and oxynitrides, this method's mean error, and its root-mean-square error in a change, were: density 1% low and 5% (45 cases); Young's modulus 18% low and 21% (29 cases); index 1% high and 3% (34 cases); dielectric constant κ 3% low and 37% (76 cases); Tauc gap 13% low and 23% (31 cases, and 1 with no value). Over amorphous materials of all sorts, they were 1% high and 2% for 50 bond lengths, and 1% high and 13% for 53 coordination numbers. No formation energy or thermal conductivity was compared.", "properties": {"density": {"bar": "met", "least_change_taken_as_resolved": "12%"}, "Young's modulus": {"bar": "missed, with an error in a change of 21% (23% among films), against a bar of 11% and 64% for predicting no change", "least_change_taken_as_resolved": "26%"}, "refractive index": {"bar": "missed, with an error in a change of 4.1% among films, against a bar of 3.5% and 19% for predicting no change", "least_change_taken_as_resolved": "7%"}, "dielectric constant κ": {"bar": "missed, with an error in a change of 37% (45% among films), against a bar of 15% and 90% for predicting no change", "least_change_taken_as_resolved": "57%"}, "Tauc gap": {"bar": "missed, with an error in a change of 23%, against a bar of 9% and 39% for predicting no change", "least_change_taken_as_resolved": "26%"}, "mean bond length": {"bar": "missed, with an error in a change of 2.7% among films, against a bar of 2% and 22% for predicting no change", "least_change_taken_as_resolved": "4%"}, "mean coordination number": {"bar": "missed, with an error in a change of 13% (15% among films), against a bar of 10% and 69% for predicting no change", "least_change_taken_as_resolved": "17%"}}}, "known_limit": "In the comparison with measurements, five of nine films with much La or Zr had a calculated κ of 1.6 to 1.8 times the measured one, though two of LaLuO₃ had a third too little. So a rise in κ that comes from adding either may not be real.", "atoms_in_the_cell": {"La": 12, "O": 66, "Ti": 24}, "density_g_per_cm3": 5.02, "youngs_modulus_gpa": 113.939, "mean_coordination": 6.583, "mean_bond_length_angstrom": 2.21, "formation_energy_ev_per_atom": -3.531, "static_dielectric_constant": 28.894, "refractive_index": 2.269, "tauc_gap_ev": 4.283, "bulk_modulus_gpa": 109.789, "shear_modulus_gpa": 42.93, "electronic_dielectric_constant": 4.898, "hse06_gap_between_levels_at_gamma_ev": 3.974, "failures": [], "structure_from_the_learned_potential": {"cubic_cell_side_angstrom": 10.924, "positions_angstrom": {"La": [[4.011, 9.208, 6.326], [10.618, 6.809, 1.011], [1.813, 1.11, 4.883], [0.497, 6.938, 7.681], [6.949, 8.108, 1.16], [9.79, 9.802, 9.875], [7.764, 4.997, 6.018], [2.076, 3.97, 9.912], [4.85, 0.977, 0.142], [5.237, 3.089, 3.685], [9.57, 10.536, 2.612], [4.687, 6.355, 8.561]], "O": [[3.929, 9.972, 9.795], [5.405, 7.768, 10.32], [6.428, 10.215, 10.876], [5.889, 4.773, 7.334], [7.564, 7.213, 5.92], [5.929, 5.309, 4.382], [0.958, 9.408, 3.184], [3.113, 0.486, 6.878], [2.753, 8.057, 8.318], [5.565, 0.125, 5.241], [5.878, 8.163, 7.698], [10.701, 5.255, 9.628], [0.813, 3.844, 3.693], [8.5, 6.264, 0.086], [7.748, 8.725, 9.321], [10.62, 2.042, 9.473], [4.812, 9.326, 2.068], [1.239, 5.323, 5.705], [6.56, 4.027, 1.755], [9.415, 5.087, 2.851], [3.881, 6.571, 5.758], [3.414, 10.23, 4.096], [8.617, 6.349, 8.141], [0.861, 3.093, 1.01], [3.175, 7.477, 3.041], [1.398, 8.472, 5.856], [8.184, 3.601, 8.463], [9.386, 8.847, 1.037], [4.051, 3.487, 1.155], [5.052, 6.26, 1.854], [1.845, 5.493, 1.396], [2.469, 1.67, 10.451], [10.619, 1.092, 4.228], [5.631, 10.671, 7.939], [2.58, 2.109, 2.82], [5.451, 1.085, 2.506], [7.666, 3.21, 3.944], [0.483, 8.007, 9.862], [6.669, 1.951, 9.724], [8.377, 1.125, 5.628], [6.14, 4.754, 9.977], [4.327, 2.911, 8.951], [8.852, 0.934, 10.911], [9.785, 3.801, 5.424], [0.463, 6.767, 3.341], [9.315, 2.222, 2.377], [10.139, 6.702, 5.505], [3.461, 3.045, 5.762], [0.192, 0.557, 1.048], [7.271, 9.961, 3.225], [5.832, 2.22, 6.961], [2.446, 8.23, 0.669], [8.941, 3.62, 0.236], [1.977, 2.544, 7.892], [3.391, 4.785, 3.748], [7.636, 9.706, 6.347], [2.823, 10.748, 1.402], [3.705, 5.668, 10.629], [9.729, 8.964, 7.519], [9.635, 9.375, 4.793], [8.512, 0.524, 8.118], [8.074, 7.448, 3.221], [0.091, 0.544, 6.911], [1.217, 10.45, 9.248], [5.573, 8.23, 4.415], [2.699, 5.189, 7.802]], "Ti": [[6.138, 3.448, 8.596], [3.228, 6.717, 1.269], [7.837, 8.109, 7.598], [5.45, 10.412, 3.355], [2.903, 4.957, 5.986], [2.32, 9.041, 9.769], [8.884, 5.182, 9.63], [0.951, 1.165, 8.437], [5.222, 4.76, 0.672], [2.817, 9.318, 2.586], [0.262, 8.213, 4.557], [9.258, 2.324, 4.542], [5.78, 9.325, 9.44], [10.135, 2.225, 0.608], [1.844, 1.321, 1.169], [7.535, 8.422, 4.52], [8.325, 3.849, 2.163], [4.714, 6.553, 4.048], [8.43, 1.855, 9.316], [10.711, 5.361, 4.352], [6.624, 0.489, 6.656], [3.856, 2.081, 7.301], [2.144, 3.973, 2.592], [9.453, 10.464, 6.407]]}}, "structure_relaxed_by_dft": {"cubic_cell_side_angstrom": 10.859, "positions_angstrom": {"La": [[3.814, 9.093, 6.225], [10.607, 6.819, 0.973], [1.771, 1.268, 4.964], [0.464, 6.873, 7.641], [6.907, 8.093, 1.068], [9.692, 9.775, 9.75], [7.784, 5.0, 5.958], [2.125, 3.958, 9.877], [4.865, 1.047, 0.1], [5.243, 2.938, 3.843], [9.478, 10.46, 2.556], [4.684, 6.399, 8.491]], "O": [[3.857, 9.949, 9.72], [5.305, 7.816, 10.252], [6.409, 10.225, 10.715], [5.915, 4.861, 7.31], [7.453, 7.221, 5.928], [5.923, 5.246, 4.38], [0.85, 9.22, 3.054], [2.962, 0.401, 6.789], [2.677, 8.004, 8.247], [5.479, 0.34, 5.137], [5.706, 8.344, 7.625], [10.693, 5.246, 9.606], [0.85, 3.633, 3.742], [8.47, 6.256, 0.085], [7.658, 8.63, 9.241], [10.607, 2.115, 9.467], [4.751, 9.239, 2.029], [1.267, 5.212, 5.722], [6.484, 3.895, 1.765], [9.369, 4.985, 2.914], [3.85, 6.464, 5.741], [3.312, 10.186, 4.034], [8.688, 6.369, 8.081], [0.919, 3.06, 1.039], [3.145, 7.414, 3.048], [1.341, 8.397, 5.765], [8.191, 3.643, 8.407], [9.303, 8.804, 0.999], [3.935, 3.443, 1.016], [5.048, 6.197, 1.857], [1.856, 5.415, 1.401], [2.408, 1.612, 10.285], [10.417, 0.806, 4.501], [5.359, 0.159, 7.884], [2.639, 2.031, 2.813], [5.403, 1.068, 2.442], [7.634, 3.163, 3.978], [0.449, 7.974, 9.803], [6.686, 2.044, 9.722], [8.279, 1.197, 5.64], [6.122, 4.779, 9.928], [4.386, 2.832, 8.867], [8.849, 0.937, 10.858], [9.78, 3.709, 5.468], [0.498, 6.618, 3.34], [9.33, 2.193, 2.433], [10.046, 6.574, 5.462], [3.571, 2.955, 5.79], [0.226, 0.56, 1.089], [7.185, 9.881, 3.189], [5.967, 2.362, 6.83], [2.376, 8.131, 0.673], [8.921, 3.616, 0.298], [2.074, 2.491, 7.802], [3.412, 4.69, 3.71], [7.555, 9.75, 6.292], [2.788, 10.618, 1.327], [3.713, 5.677, 10.553], [9.639, 8.952, 7.4], [9.469, 9.217, 4.705], [8.432, 0.568, 8.074], [7.929, 7.327, 3.175], [0.069, 0.567, 6.998], [1.184, 10.367, 9.237], [5.478, 8.191, 4.41], [2.706, 5.166, 7.826]], "Ti": [[6.167, 3.497, 8.517], [3.219, 6.646, 1.272], [7.87, 8.172, 7.509], [5.361, 10.34, 3.305], [2.94, 4.844, 6.049], [2.256, 8.961, 9.726], [8.88, 5.204, 9.551], [1.042, 1.192, 8.475], [5.199, 4.697, 0.677], [2.734, 9.224, 2.561], [0.177, 8.097, 4.494], [9.228, 2.318, 4.506], [5.629, 9.347, 9.321], [10.138, 2.231, 0.6], [1.887, 1.282, 1.138], [7.466, 8.361, 4.456], [8.274, 3.793, 2.171], [4.702, 6.475, 4.027], [8.42, 1.889, 9.271], [10.729, 5.23, 4.359], [6.579, 0.544, 6.566], [4.022, 1.845, 7.315], [2.18, 3.871, 2.583], [9.448, 10.579, 6.21]]}}, "run_times": ["melt and quench on the learned potential PET-MAD-S 1.6 (with VASP's single points, to correct its pressure), 6 runs (102 atoms): 7,509 to 12,259 s each on 4 vCPUs (AMD EPYC).", "r²SCAN+rVV10 relaxation in VASP, 6 runs (102 atoms): 505 to 2,739 s each on 16 vCPUs (AMD EPYC).", "r²SCAN response to a field in VASP, 4 runs (102 atoms): 2,411 to 4,303 s each on 16 vCPUs (AMD EPYC).", "r²SCAN+rVV10 force constants in VASP, 4 runs (102 atoms): 1,330 to 2,180 s each on 16 vCPUs (AMD EPYC).", "r²SCAN+rVV10 elastic constants in VASP, 6 runs (102 atoms): 1,744 to 3,005 s each on 16 vCPUs (AMD EPYC, Intel Xeon).", "HSE06 levels in VASP, 4 runs (102 atoms): 361 to 640 s each on 16 vCPUs (AMD EPYC).", "r²SCAN optical spectrum in VASP, 4 runs (102 atoms): 804 to 2,022 s each on 16 vCPUs (AMD EPYC, Intel Xeon)."]}